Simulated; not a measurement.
{"formula": "CdGa2S4", "space_group": "I-4", "property": "relaxed structure and ground state", "method": {"name": "LAK", "program": "VASP 6.6.1", "in_general": "The crystal is relaxed with density functional theory in VASP, a plane-wave PAW code, using LAK, a meta-GGA functional, with spin. DFT starts from a learned potential's guess (PET-MAD or PET-OMat) where that lies near the starting structure, and from the starting structure too where the guess goes far. A few collinear magnetic orders are tried wherever a moment survives, and the relaxation keeps the starting symmetry unless such an order lowers it. All this is at 0 K, for perfectly ordered crystals, without zero-point energy, spin–orbit coupling, a Hubbard U or long-range dispersion forces. VASP gives the energies, forces and stresses, and our own optimiser moves the atoms and the cell, with the stress corrected for the finite cutoff."}, "values": {"volume_Å3_per_atom": 23.69, "density_g_per_cm3": 3.81, "formation_energy_eV_per_atom": -0.929, "band_gap_eV": 2.94, "least_direct_gap_eV": 2.94, "magnetic_order": "none"}, "structure": {"cell": {"a": 5.669, "c": 10.318}, "sites": [["Cd", "2a", 0, 0, 0], ["Ga", "2b", 0, 0, 0.5], ["Ga", "2c", 0, 0.5, 0.25], ["S", "8g", 0.2347, 0.2238, 0.6346]], "relaxed_in": "LAK", "starting_structure": "a measured one from the Crystallography Open Database", "before_relaxation": {"space_group": "I-4", "cell": {"a": 5.576, "c": 10.074}, "sites": [["Cd", "2a", 0, 0, 0], ["Ga", "2b", 0, 0, 0.5], ["Ga", "2c", 0, 0.5, 0.25], ["S", "8g", 0.23, 0.24, 0.64]]}}, "measured": ["Measured at an unlisted temperature: a = 5.576 Å and c = 10.074 Å (Hahn et al., Zeitschrift für anorganische und allgemeine Chemie 279, 241, 1955; COD 1537372). The relaxed volume is 5.9% larger. In the measured cell, the relaxed fractional coordinates put every atom within 0.11 Å of its measured place."], "notes_on_the_results": {"notes": ["Relaxed CdGa₂S₄: space group I-4, 7 atoms in the primitive cell, 23.69 Å³ per atom, 3.81 g/cm³", "Neighbours: Cd has 4 S at 2.58 Å [CdS₄ tetrahedron, angles 107 to 115°]. Ga1 has 4 S at 2.30 Å [GaS₄ tetrahedron]. Ga2 has 4 S at 2.30 Å [GaS₄ tetrahedron, angles 106 to 118°]. S has 2 Ga at 2.30 Å (113° apart) and 1 Cd at 2.58 Å. The shortest Cd–Ga distance is 3.83 Å and Ga–Ga 3.83 Å.", "Formation energy: −0.929 eV per atom, from hcp Cd (space group P6_3/mmc), α-Ga (space group Cmce) and orthorhombic S₈ (space group Fddd).", "Magnetism: no moments survive from a start with parallel spins.", "Band gap (LAK): 2.94 eV, direct, at Γ."]}, "run_times": {"this_calculation": ["VASP, LAK single point, 2 runs (7 atoms): 1.9 min (32 k-points, spin-polarised, light settings) and 2.1 min (128 k-points) on 4 vCPUs (Intel Xeon).", "The learned potential PET-OMat, finite-difference Hessian to precondition DFT's relaxation (7 atoms): 10 s on 4 vCPUs (Intel Xeon).", "VASP, LAK relaxation (7 atoms, 32 k-points, 3 steps): 4.7 min on 4 vCPUs (Intel Xeon).", "VASP, LAK single point with band energies (7 atoms, 4×4×4 k-mesh, bands at 80 k-points): 6.3 min on 4 vCPUs (Intel Xeon).", "Together these used 61 vCPU-minutes."]}}